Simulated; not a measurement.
{"material": "amorphous W₇₆Zn₂₄", "family": "amorphous metals", "design": {"base": "W", "second": "Zn", "second_percent": 24, "third": null, "third_percent": 0, "fourth": null, "fourth_percent": 0}, "nominal_atomic_percent": {"W": 76.0, "Zn": 24.0}, "method": "One cell of this glass, which learned potentials quenched from the melt and DFT then relaxed. One cell's values scatter about the glass's. So fast a quench leaves more disorder than a real glass has, and the composition may really crystallise or unmix. VASP then calculated the cells in r²SCAN at one k-point, without spin. A cell counts as relaxed if no force is over 0.15 eV/Å. For the moduli, our DFT code relaxed the atoms of this cell further, to a tolerance of 0.01 eV/Å, in r²SCAN at one k-point, at VASP's volume and with spin treated as in VASP. Atoms moved by up to 0.21 Å, so the moduli are of a slightly different structure from the other values'. Our DFT code then relaxed the atoms again under each of six strains, at ±1%. A cell gives no moduli if an atom then moves by over 0.15 Å. One k-point is coarse for a metal, so a finer mesh could move the moduli either way. The moduli are Voigt's averages, an upper bound. Neighbours are counted within the mean of their solid-angle shells, and their means are over the atoms. The mean bond length averages each kind of bond's median. The formation energy is from the elements' crystals and molecules, whose runs had their own cutoff and k-meshes, with no correction.", "check_against_measurements": {"summary": "Against measurements on amorphous metals, this method's mean error, and its root-mean-square error in a change, were: density 3% high and 9% (31 cases); Young's modulus 9% low and 17% (58 cases, and 2 with no value). Over amorphous materials of all sorts, they were 1% high and 2% for 50 bond lengths, and 1% high and 13% for 53 coordination numbers. No formation energy or thermal conductivity was compared. Magnetisations were compared almost only for alloys rich in Fe, Co and Ni. The spins start parallel, so a dilute alloy can keep a moment here and really be no ferromagnet, as Co₄₅Y₅₅ did, with 0.12 T. Moduli for which DFT relaxed the atoms under strain, as here, weren't compared with measurements. In those that were, a learned potential proposed how the atoms shift, which relaxes them less fully, and so gives stiffer values. So this record's method is probably further below measured moduli, on average, than that comparison shows.", "properties": {"density": {"bar": "missed, with an error in a change of 9%, against a bar of 5.5% and 80% for predicting no change", "least_change_taken_as_resolved": "10%"}, "Young's modulus": {"bar": "unchecked", "least_change_taken_as_resolved": "22%"}}}, "atoms_in_the_cell": {"W": 76, "Zn": 24}, "density_g_per_cm3": 16.425, "youngs_modulus_gpa": 168.865, "mean_coordination": 12.48, "mean_bond_length_angstrom": 2.81, "formation_energy_ev_per_atom": 0.42, "bulk_modulus_gpa": 228.425, "shear_modulus_gpa": 61.326, "failures": [], "structure_from_the_learned_potential": {"cubic_cell_side_angstrom": 11.639, "positions_angstrom": {"W": [[9.751, 11.556, 2.801], [2.017, 6.224, 3.916], [9.278, 11.29, 9.781], [3.933, 10.129, 2.714], [1.511, 7.833, 8.05], [2.269, 10.302, 9.823], [6.11, 7.181, 5.673], [3.87, 9.015, 7.296], [5.638, 4.056, 9.734], [11.581, 5.833, 5.832], [9.649, 3.952, 5.86], [5.406, 6.649, 10.916], [3.28, 6.411, 6.498], [7.695, 1.951, 9.725], [1.043, 10.445, 6.913], [5.051, 3.038, 3.41], [5.415, 4.841, 1.207], [4.726, 5.399, 4.268], [7.885, 9.201, 6.119], [3.251, 10.683, 5.27], [2.213, 1.781, 3.539], [6.786, 11.42, 11.132], [10.767, 6.697, 8.901], [2.957, 4.252, 2.444], [6.978, 6.832, 3.12], [2.8, 6.261, 0.609], [9.472, 2.44, 3.746], [10.17, 3.632, 1.388], [7.301, 4.733, 4.852], [11.293, 11.151, 11.425], [1.477, 8.428, 5.407], [11.327, 9.537, 9.131], [6.06, 2.341, 0.545], [1.133, 3.55, 0.629], [8.381, 9.119, 3.032], [3.042, 2.841, 8.155], [1.889, 8.425, 2.385], [4.509, 7.209, 2.276], [0.962, 8.332, 11.231], [10.466, 9.895, 4.745], [5.839, 1.793, 7.853], [10.457, 5.358, 11.158], [0.242, 3.069, 6.887], [7.963, 6.279, 9.646], [0.434, 5.912, 1.663], [7.028, 2.268, 5.537], [8.502, 6.444, 7.147], [1.882, 10.888, 1.113], [10.503, 2.209, 10.669], [0.262, 0.751, 8.484], [7.017, 11.006, 8.406], [9.927, 4.098, 8.635], [11.026, 1.048, 5.307], [2.523, 3.967, 5.536], [6.79, 11.105, 2.137], [4.604, 1.289, 10.115], [10.665, 8.198, 6.662], [6.126, 8.992, 1.078], [9.83, 10.798, 7.193], [3.533, 0.132, 7.978], [0.405, 3.622, 3.748], [3.484, 3.802, 11.1], [8.141, 11.613, 5.023], [9.127, 1.653, 7.447], [8.737, 1.339, 0.737], [7.489, 4.057, 7.817], [10.009, 8.182, 11.143], [5.003, 9.91, 9.833], [6.034, 9.477, 4.218], [7.987, 4.091, 11.191], [1.809, 1.246, 10.723], [0.068, 1.348, 1.827], [1.09, 11.002, 3.832], [11.089, 9.427, 1.853], [0.805, 3.414, 9.557], [8.978, 7.173, 4.771]], "Zn": [[5.218, 0.462, 3.992], [6.435, 8.355, 8.201], [9.642, 6.989, 1.896], [4.178, 1.796, 5.739], [3.355, 7.804, 9.794], [4.449, 11.282, 0.506], [7.208, 1.722, 2.96], [8.914, 8.706, 8.612], [7.682, 6.615, 0.587], [11.342, 7.516, 3.718], [1.399, 5.191, 7.804], [3.551, 8.87, 0.324], [7.663, 4.045, 2.253], [7.417, 8.854, 10.486], [3.479, 5.467, 9.072], [1.886, 1.206, 6.156], [5.053, 4.134, 6.628], [5.66, 11.164, 6.264], [3.403, 1.793, 1.217], [1.268, 5.854, 10.303], [9.875, 5.133, 3.519], [5.669, 6.141, 8.097], [3.857, 8.13, 4.611], [8.821, 10.25, 0.635]]}}, "structure_relaxed_by_dft": {"cubic_cell_side_angstrom": 11.625, "positions_angstrom": {"W": [[10.059, 11.413, 2.683], [2.033, 6.171, 3.933], [9.27, 11.339, 9.767], [3.836, 10.087, 2.678], [1.518, 7.844, 8.007], [2.245, 10.264, 9.733], [6.034, 7.118, 5.876], [4.024, 8.999, 7.207], [5.727, 3.947, 9.793], [11.532, 5.767, 5.919], [9.612, 3.841, 5.774], [5.373, 6.374, 10.896], [3.256, 6.432, 6.459], [7.727, 1.924, 9.735], [0.993, 10.385, 6.931], [4.971, 2.994, 3.492], [5.44, 4.697, 1.332], [4.686, 5.465, 4.233], [7.795, 9.048, 6.175], [3.298, 10.682, 5.293], [2.384, 1.636, 3.677], [6.731, 11.426, 11.207], [10.732, 6.654, 8.875], [2.905, 4.245, 2.398], [6.672, 7.174, 3.363], [2.8, 6.197, 0.488], [9.438, 2.108, 3.737], [10.12, 3.609, 1.474], [7.285, 4.669, 4.828], [11.252, 11.07, 11.429], [1.505, 8.396, 5.399], [11.265, 9.475, 9.133], [5.98, 2.23, 0.414], [1.111, 3.57, 0.531], [8.294, 9.247, 3.063], [3.137, 2.785, 8.188], [1.907, 8.289, 2.34], [4.481, 7.198, 2.064], [0.977, 8.273, 11.124], [10.418, 9.775, 4.744], [5.931, 1.853, 7.764], [10.511, 5.235, 11.111], [0.192, 3.04, 6.905], [7.969, 6.15, 9.795], [0.394, 5.994, 1.611], [6.991, 2.141, 5.206], [8.485, 6.376, 7.23], [1.711, 10.834, 1.182], [10.517, 2.248, 10.698], [0.182, 0.689, 8.536], [6.948, 10.986, 8.415], [9.871, 4.079, 8.591], [11.019, 0.886, 5.379], [2.484, 3.874, 5.486], [7.146, 0.102, 2.389], [4.64, 1.196, 9.969], [10.624, 8.144, 6.678], [6.042, 9.412, 1.331], [9.737, 10.7, 7.188], [3.573, 0.074, 7.892], [0.545, 3.533, 3.699], [3.478, 3.769, 11.042], [8.264, 11.486, 4.977], [9.094, 1.6, 7.405], [8.835, 1.267, 0.716], [7.444, 4.038, 7.549], [10.006, 8.063, 11.153], [5.003, 9.984, 9.808], [5.941, 9.655, 4.316], [7.987, 4.041, 11.438], [1.796, 1.216, 10.712], [0.151, 1.442, 1.713], [1.08, 10.949, 3.866], [11.053, 9.144, 1.78], [0.828, 3.363, 9.479], [8.884, 7.026, 4.77]], "Zn": [[5.006, 0.5, 3.84], [6.407, 8.254, 8.384], [9.54, 6.97, 1.938], [4.187, 1.767, 5.775], [3.471, 7.751, 9.691], [4.222, 11.344, 0.428], [7.385, 2.886, 2.459], [8.815, 8.673, 8.714], [7.37, 6.97, 0.77], [11.314, 7.428, 3.791], [1.463, 5.14, 7.765], [3.558, 8.884, 0.206], [8.005, 5.146, 2.325], [7.309, 8.77, 10.663], [3.515, 5.388, 9.012], [1.863, 1.194, 6.244], [4.981, 4.141, 6.543], [5.757, 11.325, 6.211], [3.289, 1.809, 1.265], [1.294, 5.844, 10.148], [10.191, 5.13, 3.589], [5.702, 6.023, 8.188], [3.908, 8.093, 4.502], [8.783, 10.176, 0.623]]}}, "run_times": ["tight r²SCAN relaxation in our DFT code, 6 runs (100 atoms): 28 to 40 s each on 16 vCPUs (AMD EPYC).", "r²SCAN relaxations in our DFT code at a strain of each sign, 17 runs (100 atoms): 47 to 175 s each on 16 vCPUs (AMD EPYC)."]}